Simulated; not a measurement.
{"material": "amorphous SiO₂/largely crystalline HfO₂ with an oxide layer of 50% Nd and 50% Sc, at 3.6×10¹⁴ cations/cm²", "family": "thinner and thicker dipole layers between amorphous silica and largely crystalline hafnia", "design": {"dopant": "Sc", "codopant": "Nd", "share": 50, "cations": 4}, "added_cations_1e14_per_cm2": {"Nd": 1.81, "Sc": 1.81}, "method": "Learned potentials made this structure. NEP89 quenched the two films, and PET-MAD relaxed them, and then, with every mass set to 25 u, melted the middle of the stack at 5000 K, held it at 3200 K for 4.5 ps, cooled it to 1400 K in 9 ps and then to 100 K, and relaxed it. r²SCAN in our DFT code at 500 eV (PAW, Γ point, dipole correction) then relaxed it for up to 12 steps, towards 0.12 eV/Å. Atoms tagged 0 stayed where the potentials put them, and those tagged 2 moved as one body. The undoped stacks' and crystalline oxides' values were calculated beforehand in our DFT code, with the same PAW files. A threshold shift is the vacuum step of a blank, which is the same stack with a layer of HfO₂, less this stack's. The learned potential is poor for open 4f shells, so it melted La in place of Nd, and only the DFT relaxation tells the two apart. There Nd is trivalent, with its 4f electrons held in the core, so their levels are left out of the gap. The blank's layer has as many cations as this one. What HSE06 adds to the blank is taken from a blank with eight. No cell was tested for whether bonds still join the silica to the hafnia.", "check_against_measurements": "At this dose the method failed its check. With La, Al and Y, mean shifts from the blank were 0.165 V off, where predicting no shift gives 0.166, though the three came out in the measured order. From the stack with no layer, which wasn't the check's zero, they were 0.05 V off. The measured values were interpolated or scaled from other doses, and the other elements and quantities are unchecked at this one. No measured shift was compared for Nd. Measured with Sc alone, in other stacks: −0.05 V for a whole film of its oxide, with fixed charge taken out (Adachi et al., ECS Transactions 11(4), 157, 2007).", "limits": "There is no silicon channel, gate metal or fixed charge, and the layer was put at the interface by hand. The potentials have no explicit long-range electrostatics. PET-MAD's energies favour large dipoles more than r²SCAN's do, so it probably exaggerates differences between layers. The slab's free faces can set its gap. The melt's height is fixed by an assumed volume for each oxide, which the added thickness mostly repeats.", "note": "This is one small glass. Its step scatters from glass to glass by 0.6 to 1.2 V, depending on the layer, so only the mean of many is a prediction. A state's shares are as our DFT code divides it among the atoms, and another division would give other shares.", "caution": "Some of these results are doubtful; see the notes after them.", "zero_of_the_shifts": "The blank only adds HfO₂ to HfO₂, which should shift nothing, yet its vacuum step lies 0.21 ± 0.05 V from that of the stack with no layer, for an unknown cause. So the zero of these shifts is unsure by about that much, and those from the blank were mostly more negative than the measured ones.", "threshold_shift_of_all_cells_V": {"mean": -0.239, "standard_error": 0.07, "cells": 127, "mean_from_the_stack_with_no_layer": -0.028}, "r2SCAN": {"vacuum_step_hafnia_less_silica_eV": -1.284, "slab_gap_eV": 4.41, "highest_filled_state_shares": {"O": 0.94, "Si": 0.03, "Hf": 0.02, "Sc": 0.0, "Nd": 0.0}, "lowest_empty_state_shares": {"O": 0.39, "Si": 0.0, "Hf": 0.6, "Sc": 0.0, "Nd": 0.0}, "threshold_shift_V": -0.584, "largest_force_left_eV_per_angstrom": 0.091, "dopants": {"Nd": {"effective_coordination_number": 4.84, "oxygen_bond_angstrom": 2.366, "share_of_its_oxygens_on_Si": 0.42, "share_of_its_oxygens_on_Hf": 0.58}, "Sc": {"effective_coordination_number": 4.29, "oxygen_bond_angstrom": 2.067, "share_of_its_oxygens_on_Si": 0.5, "share_of_its_oxygens_on_Hf": 0.5}}, "Si_O_Si_bridges": 44, "oxygens_on_one_Si": 8, "O_O_bonds": 0}, "structure_from_the_learned_potentials": {"cell_angstrom": [10.5, 10.5, 28.0], "elements": "O O O O Si O O Si Si Si O O Si O O O O Si Si O O O O O Si Si O Si O O O O O Si Si Si O Si Si Si Si O O O O O O Si O O O O O O O O O O Si Si Si O O Si O O Si O O O Si O O O Hf O O Hf O O O Hf O O Hf O Hf Hf O O O O Hf Hf Hf O O O Hf Hf O O O O O O O Hf Hf Hf Hf O O Hf Hf O O O O Hf O O Hf Hf O Hf O Hf O O O Hf O O O O O O Hf O O O O O O Sc Nd Sc O Nd O O O O", "tags": "0100101111100111011011101001101010000000011100100110101000010000011011102121121212222122211211122112222222111111122211111211211212121212222212111111111111", "positions_angstrom": [[6.782, 2.084, 7.602], [9.648, 8.378, 10.606], [2.41, 1.189, 8.399], [6.141, 0.869, 5.362], [0.266, 6.297, 12.656], [6.708, 7.78, 6.631], [6.728, 7.775, 13.45], [10.365, 2.038, 11.125], [10.103, 5.009, 9.921], [6.83, 8.603, 12.121], [4.088, 7.26, 14.066], [4.824, 8.987, 5.483], [7.979, 6.825, 7.049], [5.85, 1.485, 12.456], [4.846, 5.908, 10.213], [0.488, 5.763, 11.126], [10.348, 5.186, 8.284], [2.376, 0.539, 9.893], [8.492, 7.378, 9.967], [9.706, 1.882, 8.004], [1.328, 1.408, 10.766], [8.171, 9.656, 12.426], [8.696, 5.786, 10.22], [5.014, 4.557, 7.799], [5.254, 0.561, 11.232], [10.426, 5.354, 6.669], [1.465, 5.712, 6.217], [3.02, 6.181, 13.671], [2.064, 9.471, 9.494], [2.702, 5.34, 8.494], [10.165, 3.46, 10.328], [10.083, 3.88, 6.112], [10.164, 5.345, 13.809], [9.359, 0.531, 8.839], [7.016, 2.098, 5.989], [4.957, 0.007, 6.09], [5.346, 5.989, 5.541], [6.513, 0.741, 8.459], [1.21, 9.049, 8.122], [5.143, 7.518, 6.15], [9.977, 2.309, 6.458], [7.151, 7.818, 10.742], [1.675, 6.918, 13.135], [2.568, 5.16, 14.874], [9.336, 6.486, 6.173], [7.905, 10.429, 8.478], [3.712, 0.61, 10.811], [2.366, 6.455, 7.367], [0.948, 1.643, 6.123], [5.592, 9.58, 11.778], [6.105, 1.06, 9.964], [7.331, 5.355, 7.238], [0.338, 9.898, 12.698], [8.602, 1.874, 5.649], [3.976, 3.715, 10.252], [1.222, 7.476, 7.913], [6.362, 3.542, 5.589], [3.753, 7.246, 7.013], [2.174, 0.802, 6.803], [4.595, 4.767, 11.393], [5.979, 4.816, 6.519], [10.334, 9.829, 8.398], [5.356, 10.391, 7.688], [4.13, 4.898, 9.115], [1.809, 9.721, 6.775], [3.506, 5.186, 12.473], [5.943, 2.967, 13.211], [3.577, 0.885, 5.983], [9.363, 0.946, 10.397], [5.905, 4.156, 12.108], [9.675, 8.976, 12.125], [8.545, 7.534, 8.368], [7.641, 5.509, 20.811], [9.456, 3.958, 18.098], [2.389, 6.628, 21.108], [2.353, 6.766, 18.97], [0.637, 1.148, 17.072], [9.391, 1.377, 21.109], [1.256, 3.76, 16.558], [7.639, 8.035, 20.619], [6.013, 4.114, 18.573], [4.139, 4.045, 22.208], [4.131, 2.788, 20.625], [5.89, 8.001, 22.571], [2.389, 1.38, 21.109], [9.628, 9.259, 18.341], [5.891, 6.627, 21.103], [4.139, 9.294, 22.206], [2.392, 5.194, 22.638], [9.29, 1.02, 15.068], [9.374, 6.809, 19.026], [0.636, 8.035, 20.622], [5.926, 0.684, 17.02], [3.08, 3.189, 15.298], [2.571, 0.285, 17.275], [5.893, 5.193, 22.631], [0.638, 2.786, 20.627], [2.162, 9.226, 18.416], [4.234, 3.152, 18.515], [5.89, 1.377, 21.108], [9.39, 2.75, 22.579], [2.387, 8.002, 22.577], [5.89, 10.441, 22.634], [2.391, 10.443, 22.636], [4.139, 0.262, 20.816], [7.639, 2.785, 20.624], [7.636, 1.884, 16.95], [0.698, 0.2, 14.512], [7.723, 3.112, 18.565], [0.694, 2.908, 18.397], [4.001, 8.065, 18.489], [4.517, 9.7, 17.37], [0.667, 6.787, 16.781], [0.639, 9.29, 22.206], [7.64, 9.29, 22.205], [9.39, 10.44, 22.636], [4.027, 1.769, 16.755], [1.561, 2.082, 14.513], [5.918, 7.372, 18.829], [9.197, 0.364, 17.184], [2.307, 10.093, 15.437], [7.64, 0.26, 20.817], [2.375, 5.522, 17.166], [7.819, 7.988, 18.383], [9.389, 7.998, 22.574], [0.566, 7.89, 18.513], [5.765, 1.565, 18.911], [7.641, 4.043, 22.204], [8.013, 7.342, 16.46], [9.389, 5.192, 22.633], [3.947, 4.268, 16.821], [0.64, 4.042, 22.211], [2.461, 1.609, 18.929], [5.889, 2.753, 22.576], [7.312, 9.836, 17.628], [0.64, 0.259, 20.816], [0.642, 5.507, 20.818], [2.388, 2.752, 22.581], [9.392, 6.626, 21.104], [4.131, 8.037, 20.622], [9.347, 1.524, 18.948], [4.139, 5.511, 20.817], [3.831, 6.983, 16.878], [10.091, 9.284, 15.647], [9.998, 2.166, 12.673], [9.706, 7.397, 15.419], [9.954, 3.335, 14.77], [7.658, 0.805, 13.881], [2.344, 4.179, 18.777], [5.6, 8.047, 15.39], [6.343, 0.037, 15.11], [9.722, 7.572, 12.997], [4.65, 3.052, 14.147], [7.354, 2.808, 13.971]]}, "structure_after_r2SCAN": {"cell_angstrom": [10.5, 10.5, 28.0], "elements": "O O O O Si O O Si Si Si O O Si O O O O Si Si O O O O O Si Si O Si O O O O O Si Si Si O Si Si Si Si O O O O O O Si O O O O O O O O O O Si Si Si O O Si O O Si O O O Si O O O Hf O O Hf O O O Hf O O Hf O Hf Hf O O O O Hf Hf Hf O O O Hf Hf O O O O O O O Hf Hf Hf Hf O O Hf Hf O O O O Hf O O Hf Hf O Hf O Hf O O O Hf O O O O O O Hf O O O O O O Sc Nd Sc O Nd O O O O", "tags": "0100101111100111011011101001101010000000011100100110101000010000011011102121121212222122211211122112222222111111122211111211211212121212222212111111111111", "positions_angstrom": [[6.782, 2.084, 7.602], [9.61, 8.239, 10.59], [2.41, 1.189, 8.399], [6.141, 0.869, 5.362], [0.173, 6.071, 12.685], [6.708, 7.78, 6.631], [6.646, 7.5, 13.291], [10.339, 2.011, 11.066], [10.048, 4.928, 9.885], [6.735, 8.426, 12.034], [4.106, 6.718, 13.984], [4.824, 8.987, 5.483], [7.979, 6.825, 7.049], [5.872, 1.298, 12.436], [4.79, 5.824, 10.307], [0.4, 5.602, 11.149], [10.348, 5.186, 8.284], [2.366, 0.521, 9.886], [8.45, 7.28, 9.936], [9.706, 1.882, 8.004], [1.307, 1.381, 10.748], [8.084, 9.451, 12.398], [8.626, 5.683, 10.163], [5.014, 4.557, 7.799], [5.229, 0.436, 11.198], [10.426, 5.354, 6.669], [1.465, 5.712, 6.217], [2.929, 5.754, 13.63], [2.069, 9.455, 9.486], [2.702, 5.34, 8.494], [10.123, 3.37, 10.19], [10.083, 3.88, 6.112], [10.0, 5.173, 13.863], [9.359, 0.531, 8.839], [7.016, 2.098, 5.989], [4.957, 0.007, 6.09], [5.346, 5.989, 5.541], [6.513, 0.741, 8.459], [1.21, 9.049, 8.122], [5.143, 7.518, 6.15], [9.977, 2.309, 6.458], [7.072, 7.723, 10.623], [1.599, 6.602, 13.217], [2.441, 4.673, 14.768], [9.336, 6.486, 6.173], [7.905, 10.429, 8.478], [3.682, 0.571, 10.834], [2.366, 6.455, 7.367], [0.948, 1.643, 6.123], [5.517, 9.43, 11.7], [6.074, 1.008, 9.962], [7.331, 5.355, 7.238], [0.25, 9.746, 12.618], [8.602, 1.874, 5.649], [4.005, 3.599, 10.123], [1.222, 7.476, 7.913], [6.362, 3.542, 5.589], [3.753, 7.246, 7.013], [2.174, 0.802, 6.803], [4.533, 4.562, 11.367], [5.979, 4.816, 6.519], [10.334, 9.829, 8.398], [5.356, 10.391, 7.688], [4.13, 4.898, 9.115], [1.809, 9.721, 6.775], [3.312, 4.798, 12.362], [5.939, 2.78, 13.188], [3.577, 0.885, 5.983], [9.334, 0.896, 10.402], [5.853, 3.991, 12.11], [9.597, 8.793, 12.108], [8.545, 7.534, 8.368], [7.557, 4.895, 20.617], [9.357, 3.34, 17.832], [2.305, 6.014, 20.914], [2.262, 6.188, 18.786], [0.586, 0.553, 16.871], [9.307, 0.762, 20.915], [1.166, 3.219, 16.396], [7.555, 7.421, 20.425], [5.927, 3.515, 18.396], [4.055, 3.43, 22.014], [4.047, 2.174, 20.431], [5.806, 7.386, 22.377], [2.305, 0.765, 20.915], [9.518, 8.694, 18.18], [5.807, 6.012, 20.909], [4.055, 8.679, 22.012], [2.308, 4.58, 22.444], [9.233, 0.686, 14.935], [9.296, 6.227, 18.826], [0.552, 7.42, 20.428], [5.824, 0.118, 16.866], [3.008, 2.693, 15.157], [2.526, -0.299, 17.123], [5.809, 4.578, 22.438], [0.554, 2.171, 20.433], [2.099, 8.65, 18.257], [4.134, 2.582, 18.351], [5.806, 0.763, 20.914], [9.306, 2.135, 22.386], [2.303, 7.387, 22.383], [5.806, 9.827, 22.44], [2.307, 9.829, 22.442], [4.055, -0.352, 20.622], [7.555, 2.171, 20.43], [7.517, 1.29, 16.778], [0.645, -0.2, 14.504], [7.632, 2.517, 18.376], [0.611, 2.321, 18.206], [3.923, 7.47, 18.301], [4.453, 9.103, 17.179], [0.574, 6.296, 16.605], [0.555, 8.676, 22.012], [7.556, 8.675, 22.011], [9.306, 9.825, 22.442], [3.95, 1.216, 16.573], [1.48, 1.638, 14.354], [5.841, 6.786, 18.639], [9.09, -0.202, 16.992], [2.254, 9.547, 15.291], [7.556, -0.354, 20.624], [2.268, 4.995, 17.011], [7.737, 7.406, 18.208], [9.305, 7.384, 22.38], [0.475, 7.357, 18.344], [5.675, 0.969, 18.744], [7.557, 3.429, 22.01], [7.866, 6.78, 16.263], [9.305, 4.578, 22.44], [3.841, 3.725, 16.696], [0.556, 3.427, 22.017], [2.384, 1.028, 18.746], [5.805, 2.138, 22.382], [7.211, 9.236, 17.408], [0.556, -0.356, 20.622], [0.558, 4.893, 20.624], [2.304, 2.138, 22.387], [9.308, 6.012, 20.91], [4.047, 7.423, 20.428], [9.271, 0.941, 18.76], [4.055, 4.897, 20.623], [3.766, 6.407, 16.703], [9.922, 8.855, 15.524], [9.948, 2.24, 12.578], [9.596, 6.913, 15.267], [9.923, 3.0, 14.678], [7.546, 0.538, 13.858], [2.23, 3.598, 18.621], [5.624, 7.572, 15.27], [6.244, -0.447, 14.941], [9.674, 7.384, 12.966], [4.608, 2.78, 14.064], [7.322, 2.592, 13.989]]}, "notes_on_the_results": {"known_limit": "Where our DFT code holds a lanthanide's 4f shell in the core, it uses pslibrary's PAW files with an added f projector. That projector was set by agreement with VASP, so a repeat in VASP isn't wholly independent. "}, "run_times": ["melt and quench of 2 cells with the learned potential PET-MAD, 64 runs (154 atoms): 2,997 to 4,966 s each on 4 vCPUs (AMD EPYC, Intel Xeon).", "r²SCAN relaxation in our DFT code, 128 runs (154 atoms): 98 to 805 s each on 16 vCPUs (AMD EPYC, Intel Xeon).", "HSE06 single point in our DFT code, 4 runs (154 atoms): 372 to 585 s each on 16 vCPUs (AMD EPYC)."]}